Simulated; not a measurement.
{"formula": "Y6Sc2Al", "space_group": "P4_2/mnm", "property": "plasma frequency and Fermi velocity", "method": {"name": "r²SCAN", "program": "The DFT code and BoltzTraP2 26.3.1", "known_error": "In our tests on 28 metals, its plasma frequencies missed the measured ones by 13% in the median and were mostly too high, most of all in the magnets Fe and FeSn, at 1.7 and 2.6 times the measured."}, "notes": ["BoltzTraP2 interpolated the bands from 504 irreducible k-points. The sums over the Fermi surface are at 300 K, without spin–orbit coupling. The plasma frequency is Drude's, unscreened. All electrons are taken to have one mean free path λ, which isn't calculated. Correlations that make electrons heavier are left out.", "These are the figures of the magnetic order that is given, and can change much with that order.", "The remaining notes are on the crystal's structure and ground state.", "r²SCAN can give a metal moments that are too large, or that the real one lacks, and can choose the wrong order."], "values": {"plasma_frequency_eV": 1.41, "rms_fermi_velocity_1e5_m_per_s": 1.51, "resistivity_times_mean_free_path_1e-16_ohm_m2": 40.6, "lowest_plasma_frequency_eV": 1.02, "highest_plasma_frequency_eV": 1.96, "resistivity_times_mean_free_path_along_best_axis_1e-16_ohm_m2": 22.1, "resistivity_times_mean_free_path_along_worst_axis_1e-16_ohm_m2": 69.7}, "structure": {"cell": {"a": 9.998, "c": 5.309}, "sites": [["Y", "4f", 0.379, 0.379, 0], ["Y", "8i", 0.0385, 0.3109, 0], ["Sc", "4g", 0.2864, 0.7136, 0], ["Al", "2a", 0, 0, 0]], "relaxed_in": "r²SCAN", "starting_structure": "a calculated one from the Alexandria database"}, "ground_state": {"method": "r²SCAN", "program": "dft", "energy_above_hull_meV_per_atom": 87, "magnetic_order": "antiferromagnetic"}, "notes_on_the_results": {"notes": ["The plasma frequency is 1.02 eV in the ab plane and 1.96 along c, with a root mean square of 1.41. On their own k-mesh, these sums have 0.98 states per eV and atom at the Fermi level.", "The resistivity times λ is 69.7 × 10⁻¹⁶ Ω m² in the ab plane and 22.1 along c, with a harmonic mean of 40.6."]}, "run_times": {"this_property": ["r²SCAN single point with band energies, 7 runs (18 atoms, 180 k-points, spin-polarised): from 56 s (bands at 39 k-points) to 2.1 min (bands at 320 k-points) on 16 vCPUs, summing to 11 min.", "BoltzTraP2, band interpolation and Boltzmann transport, 4 runs (18 atoms): from 4 s (26 bands, 39 irreducible k-points) to 8 s (30 bands, 504 irreducible k-points) on 4 vCPUs (AMD EPYC), summing to 20 s.", "Together these used 3.0 vCPU-hours."]}}